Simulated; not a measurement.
{"property": "how strain changes a hop's barrier", "host": "zinc-blende ZnSe", "formula": "ZnSe", "defect": "an interstitial Mg", "symbol": "Mg_i", "method": "Plane-wave PAW DFT, in a supercell of 256 sites with one k-point away from Γ, Gaussian smearing of 0.01 eV and no symmetry, at 0 K and without vibrations, dispersion or spin–orbit coupling. The starts are the lowest form and the highest saddle of the lowest path for long-range travel that a search with elastic bands had found in r²SCAN, without strain and with an older build. r²SCAN relaxed the atoms to 0.005 eV/Å without strain, and to 0.01 at each strain of the series. The saddle, to twice those forces, came from a minimum-mode search that tested its curvature and order once but not its ends, and was mostly followed by relaxations across that mode and our own Newton steps along it. HSE06 and PBEsol each moved the atoms again, without strain. Each method has its own lattice and elastic constants, and its cutoff's middle is 450 eV in r²SCAN, 390 eV in HSE06 and 390 eV in PBEsol. Each relaxed cell was searched for lower electronic states. A strained one starts from the unstrained structure and magnetic order, so another form may come lower under strain. Dipoles come from the stress less the perfect supercell's, averaged over the defect's own symmetry. Charged formation energies have Kumagai and Oba's correction, with r²SCAN's static permittivity and its slope in the strain. Their dipoles take the band edge's own slope, in place of the program's estimated offset. A barrier is a plain difference of energies.", "known_error": "This kind missed its check against measurements. The main methods missed five measured migration volumes, all small, by 93% of their mean size on average. Only one was in a host with a gap, germanium, where r²SCAN has the right sign but over twice the size. No saddle's anisotropy was checked. A migration volume can depend on the supercell's size, mostly in oxides and Ge. In r²SCAN a larger supercell changed 13 of 77 migration volumes by over 10% and 0.5 Å³, with a median of 19% among those. Ten of them were among the 32 in oxides, and two among the five in Ge.", "definitions": "Strain and stress are positive in tension. The conventional cell's a lies along x and its b in the plane of x and y, and tensors are listed as xx, yy, zz, yz, xz and xy. The elastic dipole is minus the formation energy's slope in the strain, with the atoms' chemical potentials fixed. The relaxation volume is that energy's slope in the pressure, where 1 Å³ is 6.24 meV/GPa. It's the crystal's change of volume at a fixed number of sites. An atom's listed neighbours are only its nearest, and may leave out bonds that are over about a tenth longer. A charged defect's values depend on where its electrons go, and have the Fermi level tied to the valence band's top unless they name the conduction band. Where a strain splits either edge, dipoles and slopes take its mean. The barrier is the saddle's energy over the lowest form's, which needn't lie beside it, and leaves out the defect's formation. The migration dipole is the saddle's less the mean over the lowest form's orientations, and a positive migration volume means that pressure raises the barrier. Under biaxial strain the crystal is a film on the named plane with a free face, and under uniaxial stress a bar along the named direction with free sides, both by linear elasticity. Slopes are for the printed orientation under each equivalent plane or direction. The series takes at each sign the one that lowers the energy most, as if the defect could turn, and does so for the form and the saddle separately, so it gives the easiest copy of this hop, which needn't be enough for long-range travel. The barrier's slopes hold only while a strain splits the lowest form's orientations by less than kT.", "notes": ["Another form lay within 0.15 eV of the lowest, and could fall below it under strain.", "This charge needn't be the stable one at a given Fermi level."], "host_crystal": {"space_group": "F-43m", "a_b_c_Å": {"r²SCAN": [5.667, 5.667, 5.667], "HSE06": [5.701, 5.701, 5.701], "PBEsol": [5.634, 5.634, 5.634]}, "volume_per_atom_Å3": {"r²SCAN": 22.74, "HSE06": 23.16, "PBEsol": 22.35}, "bulk_modulus_GPa": {"r²SCAN": 65, "HSE06": 62, "PBEsol": 65}, "elastic_constants_in_r²SCAN_GPa": {"C11": 90, "C12": 53, "C44": 41}, "band_gap_eV": {"r²SCAN": 1.88, "HSE06": 2.34, "PBEsol": 1.24}, "gap_under_pressure_meV_per_GPa": {"r²SCAN": 65.6, "HSE06": 72.1, "PBEsol": 60.9}}, "lowest_form": {"charge": 2, "net_spin_μB": 0, "structure_in_r²SCAN": {"point_group_within_0.04_Å": "-43m", "in_words": "One Mg lies between the sites, with 4 Se at 2.50 Å.", "nearest_atoms_Å": ["Mg 0.00 0.00 0.00", "Se -1.44 -1.44 -1.44", "Se 1.44 1.44 -1.44", "Se 1.44 -1.44 1.44", "Se -1.45 1.44 1.44"]}, "Bader_charges_and_volumes_in_r²SCAN": "Mg +1.66 e and 5.7 Å³; the perfect host's Se -0.84 e and 30.9 Å³; the perfect host's Zn +0.84 e and 14.6 Å³", "elastic_dipole_eV": {"r²SCAN": [11.5, 11.5, 11.5, 0.0, 0.0, 0.0], "HSE06": [10.9, 10.9, 10.9, 0.0, 0.0, 0.0], "PBEsol": [11.1, 11.1, 11.1, 0.0, 0.0, 0.0]}, "relaxation_volume_Å3": {"r²SCAN": 28.1, "HSE06": 28.2, "PBEsol": 27.4}, "relaxation_volume_with_the_Fermi_level_at_the_conduction_band_Å3": {"r²SCAN": 49.1, "HSE06": 51.3, "PBEsol": 46.9}}, "saddle": {"charge": 2, "net_spin_μB": 0, "structure_in_r²SCAN": {"point_group_within_0.04_Å": "3m", "in_words": "One Mg lies between the sites, with 3 Se at 2.45 Å and 3 Zn at 2.72 Å. The host's other largest moves are Zn by 0.37 Å, Zn by 0.37 Å and Zn by 0.37 Å.", "nearest_atoms_Å": ["Mg 0.00 0.00 0.00", "Se -0.77 -2.19 -0.77", "Se 2.19 0.77 -0.77", "Se -0.77 0.77 2.19", "Zn 0.80 -0.80 -2.47", "Zn -2.47 -0.80 0.80", "Zn 0.80 2.47 0.80"]}, "Bader_charges_and_volumes_in_r²SCAN": "Mg +1.65 e and 6.3 Å³", "elastic_dipole_eV": {"r²SCAN": [12.1, 12.1, 12.1, 1.3, -1.3, 1.3], "HSE06": [11.4, 11.4, 11.4, 1.3, -1.3, 1.3], "PBEsol": [11.8, 11.8, 11.8, 1.4, -1.4, 1.4]}, "relaxation_volume_Å3": {"r²SCAN": 29.6, "HSE06": 29.4, "PBEsol": 29.0}, "relaxation_volume_with_the_Fermi_level_at_the_conduction_band_Å3": {"r²SCAN": 50.7, "HSE06": 52.5, "PBEsol": 48.5}}, "hop": {"largest_moves_between_its_ends": "Mg by (-1.4, 1.4, -1.4) Å", "barrier_eV": {"r²SCAN": 0.79, "HSE06": 0.8, "PBEsol": 0.72}, "migration_dipole_eV": {"r²SCAN": [0.6, 0.6, 0.6, 1.3, -1.3, 1.3], "HSE06": [0.5, 0.5, 0.5, 1.3, -1.3, 1.3], "PBEsol": [0.7, 0.7, 0.7, 1.4, -1.4, 1.4]}, "migration_volume_Å3": {"r²SCAN": 1.5, "HSE06": 1.2, "PBEsol": 1.6}, "slopes_of_the_barrier": {"meV_per_%_of_biaxial_strain": {"(0 0 1), (0 1 0), (1 0 0)": {"r²SCAN": -5, "HSE06": -4, "PBEsol": -5}}, "meV_per_%_of_strain_under_uniaxial_stress": {"[1 1 0], [1 0 -1], [0 1 1]": {"r²SCAN": -15, "HSE06": -15, "PBEsol": -16}, "[1 -1 0], [0 1 -1], [1 0 1]": {"r²SCAN": 10, "HSE06": 11, "PBEsol": 11}}}, "classical_rates_with_an_assumed_prefactor_of_1e13_per_s": {"at_400_°C": {"log10_of_hops_per_s": {"r²SCAN": 7.1, "HSE06": 7.0, "PBEsol": 7.6}, "factor_at_1_GPa_of_pressure": {"r²SCAN": 0.85, "HSE06": 0.88, "PBEsol": 0.84}, "range_of_the_methods_in_decades": 0.6}}}, "agreement_of_the_methods": "Each of the defect's volumes and slopes has 3 methods. Of the 7 that aren't close to zero, they agree on every sign, and their range is a median 7% of the largest size.", "series_in_r²SCAN": {"hydrostatic_pressure": {"volume_change_%": [-1.5, 0.0, 1.5], "pressure_GPa": [1.01, 0.0, -0.94], "lowest_form": {"mean_distance_from_Mg_to_its_4_nearest_Se_Å": [2.494, 2.501, 2.509]}, "saddle": {"mean_distance_from_Mg_to_its_3_nearest_Se_Å": [2.438, 2.446, 2.454]}, "barrier_eV": [0.799, 0.79, 0.781]}, "biaxial_strain_on_(0 0 1)_unless_another_is_named": {"strain_%": [-2.0, -1.0, 0.0, 1.0, 2.0], "stress_GPa": [-1.73, -0.84, 0.0, 0.78, 1.52], "volume_change_per_unit_strain": 0.83, "lowest_form": {"mean_distance_from_Mg_to_its_4_nearest_Se_Å": [2.494, 2.498, 2.501, 2.506, 2.51]}, "saddle": {"mean_distance_from_Mg_to_its_3_nearest_Se_Å": [2.437, 2.442, 2.446, 2.45, 2.454]}, "barrier_eV": [0.794, 0.793, 0.79, 0.783, 0.774]}, "uniaxial_stress_along_[1 1 0]_unless_another_is_named": {"strain_%": [-1.0, 0.0, 1.0], "stress_GPa": [-0.83, 0.0, 0.8], "volume_change_per_unit_strain": 0.42, "lowest_form": {"mean_distance_from_Mg_to_its_4_nearest_Se_Å": [2.5, 2.501, 2.504]}, "saddle": {"direction": ["[1 -1 0]", null, "[1 1 0]"], "mean_distance_from_Mg_to_its_3_nearest_Se_Å": [2.446, 2.446, 2.45]}, "barrier_eV": [0.778, 0.79, 0.774]}}, "run_times": ["r²SCAN relaxation and search for lower states of the perfect supercell, in the DFT code (256 atoms): 343 s on 32 vCPUs (Intel Xeon).", "r²SCAN relaxation and search for lower states, in the DFT code (257 atoms): 579 s on 32 vCPUs (Intel Xeon 6975P-C).", "r²SCAN relaxations and searches for lower states under strain of the perfect supercell, in the DFT code, 4 runs (256 atoms): 743 to 1,732 s each on 32 vCPUs (AMD EPYC 9755, Intel Xeon 6975P-C).", "r²SCAN relaxations and searches for lower states under strain, in the DFT code (257 atoms): 4,387 s on 32 vCPUs (AMD EPYC 9755).", "r²SCAN saddle search and search for lower states, in the DFT code (257 atoms): 2,224 s on 32 vCPUs (Intel Xeon 6975P-C).", "r²SCAN saddle searches and searches for lower states under strain, in the DFT code (257 atoms): 4,934 s on 32 vCPUs (AMD EPYC 9755).", "HSE06 relaxation and search for lower states of the perfect supercell, in the DFT code (256 atoms): 89 s on one H100.", "HSE06 relaxation and search for lower states, in the DFT code (257 atoms): 98 s on one H100.", "HSE06 saddle search and search for lower states, in the DFT code (257 atoms): 112 s on one H100.", "PBEsol relaxation and search for lower states of the perfect supercell, in the DFT code (256 atoms): 365 s on 32 vCPUs (AMD EPYC 9755).", "PBEsol relaxation and search for lower states, in the DFT code (257 atoms): 483 s on 32 vCPUs (AMD EPYC 9755).", "PBEsol saddle search and search for lower states, in the DFT code (257 atoms): 437 s on 32 vCPUs (Intel Xeon 6975P-C)."]}